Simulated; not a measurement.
{"material": "amorphous Nb₀.₆Si₀.₄O₂.₃ on monolayer MoTe₂", "family": "amorphous insulators on monolayer channels", "design": {"channel": "MoTe2", "host": "Nb", "guest": "Si", "share": 0.4, "nitrogen": 0}, "what": "one cell of amorphous Nb₀.₆Si₀.₄O₂.₃", "formula": "Nb18O69Si12", "method": "Quenched from the melt with the learned potential PET-MAD, which also gave the vibrations, and relaxed with its cell in r²SCAN (our DFT code). The gap with vibrations is from one snapshot, so its difference from the gap at rest is noisy. A gap is at Γ. It passes over one filled level for every 20 anions, and up to as many empty ones that are spread over fewer than ten atoms. The number of empty levels that are passed over is 3 in r²SCAN, 3 in HSE06, and in dielectric-dependent PBE0 3 at rest and 2 in the snapshot. So those four gaps may not all end on the same level. With 2 empty levels passed over in each, and the same filled ones, the gaps would be 3.81, 4.90, 6.30 and 5.81 eV. Our DFT code is version 0.2.0, and VASP is version 6.6.1, in our patched build r10. PET-MAD gives forces in two ways, as the gradient of its energy and by a quicker direct prediction, which needn't agree with it. This cell was quenched with the gradient, and the glasses in the method's own check against measurements with the direct forces. The optical permittivity is from r²SCAN in VASP.", "check_against_measurements": {"summary": "This method failed its check, against 20 barriers for holes by photoemission on MoS₂ and WS₂ of one or more layers. A change of insulator was 1.31 eV off (root mean square), where 0.5 was allowed and predicting no change gives 1.28. The values were 1.0 eV off, and the worst, one each of TiO₂ and ZnO, 2.5 eV. Three changes of channel on silica were 0.95 eV off, against 0.57. Six conduction edges by internal photoemission were from 0.4 eV too low to 1.4 eV too high. These figures are from before hydrogen was tethered to the anions in the melt. The channel's gap, which the barrier for electrons subtracts, is unchecked, as are the density, the permittivity and the bonds.", "properties": {}}, "caveats": ["By our own rule, a cell is partly crystallised if its cations' strongest Bragg peak is over half a perfect crystal's. Glassy ones have 0.15 to 0.4 of it, and some lie between.", "The hybrid's gaps of these glasses can miss those of real films by about 2 eV either way. Silica's is 9.9 eV against a measured 8.9 (Afanas'ev and Stesmans, 2000)."], "quench_ps": 13.8, "partly_crystallised": false, "density_g_cm3": 3.063, "optical_permittivity_zz": 3.162, "gap_ev": {"r2scan": 3.899, "hse06": 4.991, "dielectric_dependent_pbe0": 6.389, "dielectric_dependent_pbe0_with_vibrations": 5.814}, "cations": {"Nb": {"anions_around": 5.333, "median_bond_angstrom": 1.929}, "Si": {"anions_around": 4.0, "median_bond_angstrom": 1.622}}, "largest_force_left_ev_angstrom": 0.054, "structure_from_learned_potential": {"lattice_angstrom": [[11.97, 0.0, 0.0], [0.0, 11.97, 0.0], [0.0, 0.0, 11.97]], "sites_fractional": [["O", 0.8565, 0.6037, 0.6504], ["Nb", 0.2041, 0.8291, 0.3777], ["Nb", 0.6361, 0.857, 0.5639], ["Nb", 0.0261, 0.0425, 0.994], ["O", 0.4813, 0.8323, 0.048], ["O", 0.7156, 0.0799, 0.7265], ["O", 0.0799, 0.7514, 0.4426], ["Nb", 0.5712, 0.7367, 0.1423], ["Nb", 0.8158, 0.8771, 0.3189], ["O", 0.7864, 0.595, 0.0038], ["O", 0.8736, 0.058, 0.0308], ["O", 0.9048, 0.3199, 0.3727], ["Nb", 0.0382, 0.9373, 0.7661], ["Si", 0.149, 0.2948, 0.0087], ["O", 0.4455, 0.1903, 0.988], ["O", 0.5414, 0.1977, 0.7631], ["O", 0.7367, 0.7553, 0.1617], ["O", 0.3875, 0.0208, 0.6669], ["Si", 0.8526, 0.7286, 0.7028], ["O", 0.0365, 0.2161, 0.0242], ["Si", 0.2677, 0.9968, 0.6037], ["Nb", 0.8601, 0.6528, 0.1303], ["O", 0.7374, 0.3056, 0.6838], ["O", 0.6733, 0.5048, 0.8172], ["O", 0.2309, 0.1193, 0.5579], ["O", 0.0107, 0.8979, 0.9201], ["O", 0.5781, 0.5595, 0.3552], ["O", 0.0661, 0.5676, 0.3162], ["O", 0.0789, 0.0768, 0.852], ["Nb", 0.8497, 0.3523, 0.2279], ["O", 0.1992, 0.5733, 0.1411], ["O", 0.5486, 0.6058, 0.0924], ["Si", 0.8552, 0.5319, 0.5373], ["O", 0.3541, 0.3189, 0.5321], ["O", 0.7084, 0.3876, 0.2956], ["O", 0.8937, 0.2307, 0.8304], ["O", 0.6932, 0.8407, 0.4071], ["Nb", 0.1452, 0.4504, 0.2333], ["O", 0.8485, 0.3604, 0.0532], ["O", 0.2535, 0.1599, 0.3399], ["O", 0.2401, 0.2203, 0.9423], ["O", 0.4177, 0.5314, 0.5053], ["Si", 0.9987, 0.6702, 0.3701], ["O", 0.9345, 0.0291, 0.6963], ["O", 0.5574, 0.3679, 0.4586], ["O", 0.7716, 0.8058, 0.626], ["Nb", 0.5395, 0.0352, 0.7053], ["O", 0.5027, 0.4073, 0.6697], ["O", 0.2032, 0.3476, 0.1184], ["Nb", 0.4617, 0.6594, 0.4154], ["O", 0.6521, 0.2988, 0.9091], ["O", 0.8195, 0.1998, 0.1959], ["Si", 0.7806, 0.5691, 0.8702], ["O", 0.0875, 0.391, 0.9314], ["O", 0.5044, 0.7454, 0.2818], ["O", 0.2744, 0.9045, 0.5053], ["O", 0.117, 0.0084, 0.1147], ["O", 0.7337, 0.4904, 0.496], ["O", 0.7982, 0.6955, 0.8228], ["Nb", 0.2304, 0.2502, 0.462], ["O", 0.3647, 0.7945, 0.8369], ["O", 0.2216, 0.7653, 0.0288], ["O", 0.5232, 0.7506, 0.5251], ["O", 0.3151, 0.9192, 0.265], ["O", 0.6018, 0.0104, 0.5527], ["Si", 0.1468, 0.6969, 0.1207], ["Si", 0.4569, 0.4071, 0.5415], ["Si", 0.3235, 0.1312, 1.0], ["O", 0.3155, 0.0072, 0.9452], ["O", 0.124, 0.9667, 0.3451], ["Nb", 0.345, 0.8485, 0.9666], ["O", 0.5549, 0.0153, 0.8681], ["O", 0.8489, 0.5297, 0.2122], ["Nb", 0.6232, 0.359, 0.7627], ["O", 0.5709, 0.8777, 0.7081], ["Nb", 0.9335, 0.3491, 0.9293], ["O", 0.8956, 0.9509, 0.4105], ["Nb", 0.582, 0.1557, 0.9305], ["O", 0.1773, 0.9443, 0.6934], ["O", 0.0124, 0.6803, 0.0849], ["Nb", 0.8386, 0.1592, 0.6991], ["O", 0.9683, 0.7974, 0.7179], ["O", 0.3062, 0.1208, 0.1309], ["O", 0.9325, 0.4241, 0.5625], ["O", 0.7699, 0.9849, 0.2089], ["O", 0.8833, 0.4777, 0.8538], ["O", 0.9026, 0.6171, 0.4466], ["Si", 0.9508, 0.3073, 0.4973], ["O", 0.9192, 0.7452, 0.2818], ["O", 0.0825, 0.2808, 0.504], ["O", 0.8849, 0.2045, 0.5554], ["Si", 0.782, 0.09, 0.1263], ["Si", 0.6463, 0.4516, 0.3979], ["Nb", 0.2236, 0.0351, 0.241], ["O", 0.3161, 0.7064, 0.3896], ["O", 0.1513, 0.7682, 0.2346], ["O", 0.668, 0.1133, 0.0573], ["O", 0.0078, 0.3839, 0.2014], ["O", 0.2173, 0.3822, 0.353]]}, "structure_after_r2scan": {"lattice_angstrom": [[11.624, -0.477, -0.193], [-0.477, 11.566, -0.097], [-0.193, -0.097, 12.58]], "sites_fractional": [["O", 0.8568, 0.5823, 0.6498], ["Nb", 0.2149, 0.8442, 0.3713], ["Nb", 0.6814, 0.878, 0.5635], ["Nb", 0.0224, 0.0223, 0.0066], ["O", 0.4887, 0.8449, 0.0376], ["O", 0.6931, 0.0854, 0.7968], ["O", 0.0841, 0.7628, 0.4325], ["Nb", 0.5774, 0.7567, 0.1334], ["Nb", 0.8113, 0.8726, 0.289], ["O", 0.7797, 0.5941, 0.0063], ["O", 0.8692, 0.0097, 0.0573], ["O", 0.8556, 0.2801, 0.3839], ["Nb", 0.0392, 0.9437, 0.7737], ["Si", 0.1342, 0.292, 0.022], ["O", 0.4603, 0.2022, 0.9769], ["O", 0.5258, 0.2129, 0.7698], ["O", 0.751, 0.7548, 0.1579], ["O", 0.3954, 0.0293, 0.6534], ["Si", 0.8616, 0.7082, 0.7081], ["O", 0.0203, 0.1979, 0.0256], ["Si", 0.2659, 0.0084, 0.5998], ["Nb", 0.863, 0.6389, 0.1333], ["O", 0.7322, 0.2917, 0.6804], ["O", 0.6555, 0.4992, 0.8291], ["O", 0.2331, 0.1304, 0.5492], ["O", 0.0196, 0.8837, 0.9209], ["O", 0.5877, 0.5715, 0.3487], ["O", 0.0579, 0.567, 0.3189], ["O", 0.0666, 0.0766, 0.8637], ["Nb", 0.8321, 0.3283, 0.2386], ["O", 0.2031, 0.5735, 0.1567], ["O", 0.5399, 0.6174, 0.0935], ["Si", 0.8544, 0.5215, 0.5331], ["O", 0.3316, 0.3557, 0.5426], ["O", 0.6874, 0.3777, 0.2905], ["O", 0.8941, 0.2186, 0.821], ["O", 0.7617, 0.8866, 0.4319], ["Nb", 0.1395, 0.4497, 0.2459], ["O", 0.8454, 0.3395, 0.0653], ["O", 0.2802, 0.1828, 0.3406], ["O", 0.239, 0.2366, 0.9635], ["O", 0.4389, 0.5642, 0.5051], ["Si", 0.9939, 0.6695, 0.3715], ["O", 0.9072, 0.0073, 0.7133], ["O", 0.5264, 0.3744, 0.4392], ["O", 0.7765, 0.7849, 0.6361], ["Nb", 0.5396, 0.0129, 0.7223], ["O", 0.5246, 0.4198, 0.6464], ["O", 0.1797, 0.3394, 0.1371], ["Nb", 0.4794, 0.6815, 0.4014], ["O", 0.6899, 0.2922, 0.8985], ["O", 0.7973, 0.1714, 0.196], ["Si", 0.7736, 0.5611, 0.8801], ["O", 0.0701, 0.3896, 0.9535], ["O", 0.5294, 0.7666, 0.2722], ["O", 0.2703, 0.9112, 0.5072], ["O", 0.1279, 0.0127, 0.1173], ["O", 0.7278, 0.4754, 0.4867], ["O", 0.8075, 0.6828, 0.8228], ["Nb", 0.2274, 0.2594, 0.4569], ["O", 0.3382, 0.8054, 0.8376], ["O", 0.2314, 0.7662, 0.0384], ["O", 0.5541, 0.7953, 0.491], ["O", 0.3377, 0.9425, 0.2719], ["O", 0.68, 0.0375, 0.6032], ["Si", 0.156, 0.698, 0.1281], ["Si", 0.4551, 0.4305, 0.5339], ["Si", 0.332, 0.1494, 0.0059], ["O", 0.2993, 0.0195, 0.9559], ["O", 0.1414, 0.9823, 0.3381], ["Nb", 0.3448, 0.8622, 0.9636], ["O", 0.5056, 0.004, 0.8636], ["O", 0.8448, 0.5093, 0.2066], ["Nb", 0.6178, 0.3523, 0.7507], ["O", 0.5688, 0.8662, 0.6856], ["Nb", 0.9104, 0.3344, 0.9379], ["O", 0.9215, 0.9764, 0.279], ["Nb", 0.5967, 0.1575, 0.9187], ["O", 0.1705, 0.9685, 0.6882], ["O", 0.0168, 0.6716, 0.0912], ["Nb", 0.8193, 0.1423, 0.7039], ["O", 0.9817, 0.7866, 0.722], ["O", 0.3325, 0.1396, 0.1331], ["O", 0.9366, 0.4164, 0.5422], ["O", 0.7041, 0.955, 0.197], ["O", 0.8723, 0.4685, 0.8676], ["O", 0.9015, 0.6213, 0.455], ["Si", 0.9353, 0.2873, 0.4905], ["O", 0.9125, 0.7329, 0.2822], ["O", 0.0679, 0.2655, 0.4648], ["O", 0.8935, 0.1921, 0.5775], ["Si", 0.763, 0.0571, 0.1237], ["Si", 0.6347, 0.4497, 0.3866], ["Nb", 0.2467, 0.0549, 0.2396], ["O", 0.3312, 0.723, 0.3771], ["O", 0.1589, 0.7777, 0.2336], ["O", 0.6685, 0.09, 0.0344], ["O", 0.9937, 0.3571, 0.2409], ["O", 0.2273, 0.402, 0.3556]]}, "run_times": ["r²SCAN and HSE06 on the channel in our DFT code, 2 runs (3 to 12 atoms): 17 to 235 s each on 16 vCPUs (AMD EPYC, Intel Xeon).", "melt and quench of the film with PET-MAD, 16 runs (154 atoms): 963 to 2,609 s each on 4 vCPUs (AMD EPYC, Intel Xeon).", "relaxation of the sheet on the film with PET-MAD and D3, 16 runs (190 atoms): 459 to 737 s each on 4 vCPUs (AMD EPYC).", "r²SCAN+rVV10 relaxation of the stack in our DFT code, 16 runs (190 atoms): 121 to 253 s each on 16 vCPUs (AMD EPYC, Intel Xeon).", "melt, quench and vibrations of the glass with PET-MAD, on its energy's gradient, 6 runs (99 atoms): 3,130 to 3,443 s each on 4 vCPUs (AMD EPYC).", "r²SCAN relaxation of the glass in our DFT code, 6 runs (99 atoms): 164 to 548 s each on 16 vCPUs (AMD EPYC, Intel Xeon).", "levels of the glass in our DFT code, once with HSE06 and twice with dielectric-dependent PBE0, 6 runs (99 atoms): 202 to 544 s each on 16 vCPUs (AMD EPYC, Intel Xeon)."]}